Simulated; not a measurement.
{"formula": "CaFe2(P2O7)2", "space_group": "P-1", "property": "infrared spectrum", "method": {"name": "r²SCAN+U (U = 2.5 eV on Fe), from the harmonic vibrations at Γ and the Born charges, with those charges from Berry phases, and with the electronic permittivity in HSE06", "program": "dft", "known_error": "In our tests of r²SCAN on 200 measured infrared and Raman lines of 41 crystals, half of the frequencies were within 1.6% and nine in ten within 7%, soft ones worst, but no intensity was compared with a measurement; none of those tests was on a magnet."}, "notes": ["In our tests HSE06's electronic permittivity was 5% below the measured one in MnO, and 7 to 25% below PBEsol+U's in four oxides.", "By symmetry, the optical modes are 27Ag, seen in Raman spectra alone; and 33Au, seen in infrared spectra alone.", "Only a few kinds of bond are examined in naming a mode's motion, so it may also stretch others.", "The lines are at their harmonic, transverse frequencies. Stability away from Γ wasn't calculated. Intensities are areas, averaged over directions and for a mole of the formula as it's written. A relative one has the largest as 100, and is null where symmetry forbids the line. Only the main shares of the kinetic energy are given.", "The remaining notes are on the crystal's structure and ground state.", "In our tests on oxides, the gap in r²SCAN with a U missed measured ones by 0.5 eV on average, and was about as often too wide as too narrow.", "r²SCAN+U can choose the wrong magnetic order, or give one to a crystal that really has none."], "caution": "Some of these results are doubtful; see the notes after them.", "values": {"infrared_active_lines": 33, "strongest_line_cm-1": 1169, "its_intensity_km_per_mol": 3295, "total_intensity_km_per_mol": 19999, "highest_polar_longitudinal_frequency_cm-1": 1295, "lines": [{"frequency_cm-1": 73, "symmetry": "Au", "relative_intensity": 4, "raman_active": false, "kinetic_energy": "Ca 77%, O 16%"}, {"frequency_cm-1": 94, "symmetry": "Ag", "relative_intensity": null, "raman_active": true, "kinetic_energy": "O 74%, P 26%"}, {"frequency_cm-1": 98, "symmetry": "Au", "relative_intensity": 3, "raman_active": false, "kinetic_energy": "O 42%, Ca 30%, Fe 18%"}, {"frequency_cm-1": 132, "symmetry": "Au", "relative_intensity": 3, "raman_active": false, "kinetic_energy": "Ca 39%, O 33%, Fe 24%"}, {"frequency_cm-1": 137, "symmetry": "Ag", "relative_intensity": null, "raman_active": true, "kinetic_energy": "O 87%", "motion": "bends P₂O₇ groups"}, {"frequency_cm-1": 138, "symmetry": "Au", "relative_intensity": 1, "raman_active": false, "kinetic_energy": "O 45%, Fe 29%, Ca 18%"}, {"frequency_cm-1": 153, "symmetry": "Ag", "relative_intensity": null, "raman_active": true, "kinetic_energy": "O 90%", "motion": "turns P₂O₇ groups"}, {"frequency_cm-1": 164, "symmetry": "Au", "relative_intensity": 4, "raman_active": false, "kinetic_energy": "O 38%, Fe 38%, Ca 15%"}, {"frequency_cm-1": 179, "symmetry": "Ag", "relative_intensity": null, "raman_active": true, "kinetic_energy": "O 76%, P 24%", "motion": "shifts P₂O₇ groups"}, {"frequency_cm-1": 187, "symmetry": "Au", "relative_intensity": 4, "raman_active": false, "kinetic_energy": "O 58%, Fe 23%"}, {"frequency_cm-1": 195, "symmetry": "Ag", "relative_intensity": null, "raman_active": true, "kinetic_energy": "O 80%, P 20%"}, {"frequency_cm-1": 202, "symmetry": "Au", "relative_intensity": 8, "raman_active": false, "kinetic_energy": "O 62%, Fe 29%"}, {"frequency_cm-1": 208, "symmetry": "Au", "relative_intensity": 9, "raman_active": false, "kinetic_energy": "O 53%, Fe 29%"}, {"frequency_cm-1": 218, "symmetry": "Ag", "relative_intensity": null, "raman_active": true, "kinetic_energy": "O 77%, P 23%"}, {"frequency_cm-1": 227, "symmetry": "Au", "relative_intensity": 3, "raman_active": false, "kinetic_energy": "O 51%, Fe 34%"}, {"frequency_cm-1": 231, "symmetry": "Au", "relative_intensity": 3, "raman_active": false, "kinetic_energy": "O 59%, Fe 19%"}, {"frequency_cm-1": 240, "symmetry": "Ag", "relative_intensity": null, "raman_active": true, "kinetic_energy": "O 82%, P 18%"}, {"frequency_cm-1": 245, "symmetry": "Ag", "relative_intensity": null, "raman_active": true, "kinetic_energy": "O 88%", "motion": "bends P₂O₇ groups"}, {"frequency_cm-1": 255, "symmetry": "Au", "relative_intensity": 4, "raman_active": false, "kinetic_energy": "Fe 47%, O 37%"}, {"frequency_cm-1": 257, "symmetry": "Au", "relative_intensity": 15, "raman_active": false, "kinetic_energy": "O 56%, Fe 27%"}, {"frequency_cm-1": 274, "symmetry": "Au", "relative_intensity": 20, "raman_active": false, "kinetic_energy": "Fe 45%, O 45%"}, {"frequency_cm-1": 299, "symmetry": "Au", "relative_intensity": 7, "raman_active": false, "kinetic_energy": "O 67%, Fe 20%", "motion": "bends P₂O₇ groups"}, {"frequency_cm-1": 313, "symmetry": "Ag", "relative_intensity": null, "raman_active": true, "kinetic_energy": "O 92%"}, {"frequency_cm-1": 324, "symmetry": "Au", "relative_intensity": 16, "raman_active": false, "kinetic_energy": "Fe 60%, O 32%"}, {"frequency_cm-1": 348, "symmetry": "Ag", "relative_intensity": null, "raman_active": true, "kinetic_energy": "O 88%", "motion": "bends P₂O₇ groups"}, {"frequency_cm-1": 356, "symmetry": "Au", "relative_intensity": 0, "raman_active": false, "kinetic_energy": "O 82%", "motion": "bends P₂O₇ groups"}, {"frequency_cm-1": 394, "symmetry": "Ag", "relative_intensity": null, "raman_active": true, "kinetic_energy": "O 83%, P 17%", "motion": "bends P₂O₇ groups"}, {"frequency_cm-1": 404, "symmetry": "Au", "relative_intensity": 15, "raman_active": false, "kinetic_energy": "O 71%, Fe 22%", "motion": "bends P₂O₇ groups"}, {"frequency_cm-1": 406, "symmetry": "Ag", "relative_intensity": null, "raman_active": true, "kinetic_energy": "O 96%", "motion": "bends P₂O₇ groups"}, {"frequency_cm-1": 419, "symmetry": "Au", "relative_intensity": 7, "raman_active": false, "kinetic_energy": "O 86%", "motion": "bends P₂O₇ groups"}, {"frequency_cm-1": 439, "symmetry": "Au", "relative_intensity": 13, "raman_active": false, "kinetic_energy": "O 91%", "motion": "bends P₂O₇ groups"}, {"frequency_cm-1": 452, "symmetry": "Ag", "relative_intensity": null, "raman_active": true, "kinetic_energy": "O 96%", "motion": "bends P₂O₇ groups"}, {"frequency_cm-1": 484, "symmetry": "Au", "relative_intensity": 0, "raman_active": false, "kinetic_energy": "O 79%, P 18%", "motion": "bends P₂O₇ groups"}, {"frequency_cm-1": 484, "symmetry": "Ag", "relative_intensity": null, "raman_active": true, "kinetic_energy": "O 77%, P 23%", "motion": "bends P₂O₇ groups"}, {"frequency_cm-1": 512, "symmetry": "Ag", "relative_intensity": null, "raman_active": true, "kinetic_energy": "O 74%, P 26%", "motion": "bends P₂O₇ groups"}, {"frequency_cm-1": 518, "symmetry": "Ag", "relative_intensity": null, "raman_active": true, "kinetic_energy": "O 70%, P 30%", "motion": "bends P₂O₇ groups"}, {"frequency_cm-1": 526, "symmetry": "Au", "relative_intensity": 7, "raman_active": false, "kinetic_energy": "O 73%, P 21%", "motion": "bends P₂O₇ groups"}, {"frequency_cm-1": 528, "symmetry": "Au", "relative_intensity": 26, "raman_active": false, "kinetic_energy": "O 57%, P 34%", "motion": "bends P₂O₇ groups"}, {"frequency_cm-1": 549, "symmetry": "Ag", "relative_intensity": null, "raman_active": true, "kinetic_energy": "O 79%, P 21%", "motion": "bends P₂O₇ groups"}, {"frequency_cm-1": 560, "symmetry": "Au", "relative_intensity": 4, "raman_active": false, "kinetic_energy": "O 63%, P 27%", "motion": "bends P₂O₇ groups"}, {"frequency_cm-1": 566, "symmetry": "Ag", "relative_intensity": null, "raman_active": true, "kinetic_energy": "O 73%, P 27%", "motion": "bends P₂O₇ groups"}, {"frequency_cm-1": 596, "symmetry": "Au", "relative_intensity": 7, "raman_active": false, "kinetic_energy": "O 68%, P 23%", "motion": "bends P₂O₇ groups"}, {"frequency_cm-1": 613, "symmetry": "Au", "relative_intensity": 11, "raman_active": false, "kinetic_energy": "O 69%, P 26%", "motion": "bends P₂O₇ groups"}, {"frequency_cm-1": 619, "symmetry": "Ag", "relative_intensity": null, "raman_active": true, "kinetic_energy": "O 76%, P 24%", "motion": "bends P₂O₇ groups"}, {"frequency_cm-1": 738, "symmetry": "Au", "relative_intensity": 4, "raman_active": false, "kinetic_energy": "P 59%, O 39%", "motion": "stretches P–O symmetrically"}, {"frequency_cm-1": 752, "symmetry": "Ag", "relative_intensity": null, "raman_active": true, "kinetic_energy": "P 53%, O 47%", "motion": "stretches P–O symmetrically"}, {"frequency_cm-1": 936, "symmetry": "Ag", "relative_intensity": null, "raman_active": true, "kinetic_energy": "O 80%, P 20%", "motion": "stretches P–O"}, {"frequency_cm-1": 944, "symmetry": "Au", "relative_intensity": 41, "raman_active": false, "kinetic_energy": "O 82%, P 18%", "motion": "stretches P–O"}, {"frequency_cm-1": 990, "symmetry": "Au", "relative_intensity": 97, "raman_active": false, "kinetic_energy": "O 65%, P 34%", "motion": "stretches P–O"}, {"frequency_cm-1": 1016, "symmetry": "Ag", "relative_intensity": null, "raman_active": true, "kinetic_energy": "O 67%, P 33%", "motion": "stretches P–O antisymmetrically"}, {"frequency_cm-1": 1020, "symmetry": "Au", "relative_intensity": 31, "raman_active": false, "kinetic_energy": "O 62%, P 38%", "motion": "stretches P–O antisymmetrically"}, {"frequency_cm-1": 1031, "symmetry": "Ag", "relative_intensity": null, "raman_active": true, "kinetic_energy": "O 67%, P 33%", "motion": "stretches P–O antisymmetrically"}, {"frequency_cm-1": 1047, "symmetry": "Ag", "relative_intensity": null, "raman_active": true, "kinetic_energy": "O 74%, P 26%", "motion": "stretches P–O"}, {"frequency_cm-1": 1047, "symmetry": "Au", "relative_intensity": 64, "raman_active": false, "kinetic_energy": "O 80%, P 20%", "motion": "stretches P–O antisymmetrically"}, {"frequency_cm-1": 1096, "symmetry": "Au", "relative_intensity": 46, "raman_active": false, "kinetic_energy": "O 73%, P 26%", "motion": "stretches P–O"}, {"frequency_cm-1": 1112, "symmetry": "Ag", "relative_intensity": null, "raman_active": true, "kinetic_energy": "O 79%, P 21%", "motion": "stretches P–O"}, {"frequency_cm-1": 1146, "symmetry": "Ag", "relative_intensity": null, "raman_active": true, "kinetic_energy": "O 66%, P 34%", "motion": "stretches P–O antisymmetrically"}, {"frequency_cm-1": 1154, "symmetry": "Au", "relative_intensity": 28, "raman_active": false, "kinetic_energy": "O 66%, P 34%", "motion": "stretches P–O antisymmetrically"}, {"frequency_cm-1": 1169, "symmetry": "Au", "relative_intensity": 100, "raman_active": false, "kinetic_energy": "O 66%, P 34%", "motion": "stretches P–O antisymmetrically"}, {"frequency_cm-1": 1255, "symmetry": "Ag", "relative_intensity": null, "raman_active": true, "kinetic_energy": "O 63%, P 37%", "motion": "stretches P–O antisymmetrically"}]}, "structure": {"cell": {"a": 4.794, "b": 7.06, "c": 7.817, "alpha": 89.41, "beta": 88.05, "gamma": 72.41}, "sites": [["Ca", "1a", 0, 0, 0], ["Fe", "1b", 0, 0, 0.5], ["Fe", "1e", 0.5, 0.5, 0], ["P", "2i", 0.0408, 0.3802, 0.2452], ["P", "2i", 0.3852, 0.2189, 0.7112], ["O", "2i", 0.0912, 0.2039, 0.3612], ["O", "2i", 0.1014, 0.6604, 0.9191], ["O", "2i", 0.1842, 0.0863, 0.7224], ["O", "2i", 0.1885, 0.438, 0.6615], ["O", "2i", 0.3188, 0.4331, 0.2076], ["O", "2i", 0.385, 0.8276, 0.4295], ["O", "2i", 0.5071, 0.2289, 0.8902]], "relaxed_in": "r²SCAN+U (U = 2.5 eV on Fe)", "starting_structure": "a guess, made by putting other elements into another crystal's structure, and relaxing or resizing it with learned potentials"}, "ground_state": {"method": "r²SCAN+U", "program": "dft", "energy_above_hull_meV_per_atom": 0, "magnetic_order": "ferrimagnetic"}, "notes_on_the_results": {"notes": ["The second strongest line, at 990 cm⁻¹, is 97% as strong as the strongest, so a small error could make them change places.", "The Born charges, as means over directions and each element's atoms, are 2.53 for Ca, 3.90 for Fe, 4.02 for P and −1.89 for O. A line's dipole needn't follow from the mean Born charges, since their principal values run from 3.24 to 4.63 for Fe, from 2.97 to 4.84 for P and from −3.77 to −0.98 for O.", "The remaining notes are on the crystal's structure and ground state.", "Its opposed Fe moments are equal, as in an antiferromagnet, and it counts as ferrimagnetic only because no symmetry relates their sites."]}, "run_times": {"this_property": ["r²SCAN+U finite-difference Γ-point phonons with their ground state (21 atoms, 60 k-points, spin-polarised): 9.6 min on 16 vCPUs (AMD EPYC).", "r²SCAN+U single point with Berry-phase polarisation, 64 runs (21 atoms, 96 k-points, spin-polarised): 9 to 49 s each on 16 vCPUs, summing to 26 min.", "HSE06 single point (21 atoms, 24 k-points, spin-polarised): 34 s on 16 vCPUs (AMD EPYC).", "HSE06 DFPT permittivity and Born charges with their ground state (21 atoms, 24 k-points, further k-points of its own for the field's response, spin-polarised): 21 min on 32 vCPUs (Intel Xeon).", "Together these used 21 vCPU-hours."]}}